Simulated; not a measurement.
{"formula": "Bi2MgIrO6", "space_group": "P2_1/c", "property": "plasma frequency and Fermi velocity", "method": {"name": "r²SCAN", "program": "The DFT code and BoltzTraP2 26.3.1", "known_error": "In our tests on 28 metals, its plasma frequencies missed the measured ones by 13% in the median and were mostly too high, most of all in the magnets Fe and FeSn, at 1.7 and 2.6 times the measured."}, "notes": ["BoltzTraP2 interpolated the bands from 617 irreducible k-points. The sums over the Fermi surface are at 300 K, without spin–orbit coupling. The plasma frequency is Drude's, unscreened. All electrons are taken to have one mean free path λ, which isn't calculated. Correlations that make electrons heavier are left out.", "These are the figures of the magnetic order that is given, and can change much with that order.", "The remaining notes are on the crystal's structure and ground state.", "Without a U, r²SCAN can turn an insulating oxide or halide with moments into a metal.", "The magnetic orders were compared without spin–orbit coupling, which is strong on Ir, and can change which is lowest.", "r²SCAN can give a metal moments that are too large, or that the real one lacks, and can choose the wrong order."], "caution": "Some of these results are doubtful; see the notes after them.", "values": {"plasma_frequency_eV": 0.46, "rms_fermi_velocity_1e5_m_per_s": 1.07, "resistivity_times_mean_free_path_1e-16_ohm_m2": 270, "lowest_plasma_frequency_eV": 0.37, "highest_plasma_frequency_eV": 0.53, "resistivity_times_mean_free_path_along_best_axis_1e-16_ohm_m2": 215, "resistivity_times_mean_free_path_along_worst_axis_1e-16_ohm_m2": 386, "spin_polarisation_of_current_percent": -100}, "structure": {"cell": {"a": 5.568, "b": 5.721, "c": 9.481, "beta": 124.01}, "sites": [["Bi", "4e", 0.2314, 0.0654, 0.727], ["Mg", "2a", 0, 0, 0], ["Ir", "2d", 0.5, 0, 0.5], ["O", "4e", 0.1637, 0.0331, 0.2572], ["O", "4e", 0.2034, 0.6808, 0.0221], ["O", "4e", 0.3466, 0.2284, 0.0598]], "relaxed_in": "r²SCAN", "starting_structure": "a calculated one from the Alexandria database"}, "ground_state": {"method": "r²SCAN", "program": "dft", "energy_above_hull_meV_per_atom": 54, "magnetic_order": "ferromagnetic", "kind_of_order_is_decided_in_this_method": false}, "notes_on_the_results": {"notes": ["The plasma frequency is 0.53 eV at 13° from c, 0.46 at 13° from the normal to the bc plane and 0.37 along b, with a root mean square of 0.46.", "The resistivity times λ is 215 × 10⁻¹⁶ Ω m² at 3° from c, 259 at 3° from the normal to the bc plane and 386 along b, with a harmonic mean of 270.", "The mean plasma frequency is 0.02 eV for the majority spin and 0.46 eV for the minority spin, which add in squares. In these sums the two spins have 0.00 and 0.09 states per eV and atom. With one relaxation time, the current's spin polarisation is 100%, in favour of the minority spin.", "In this method it has few carriers, whose number rests on a slight overlap of the bands, so these figures are only rough.", "The remaining notes are on the crystal's structure and ground state.", "The magnetic order is undecided, since the lowest states are too close to rank with confidence.", "Spin–orbit coupling takes the ground state's density of states at the Fermi level from 0.10 to 0.20 per eV per atom."]}, "run_times": {"this_property": ["r²SCAN single point with band energies, 5 runs (20 atoms, 480 k-points, spin-polarised): from 48 s (bands at 90 k-points) to 84 s (bands at 617 k-points) on 16 vCPUs (AMD EPYC), summing to 5.5 min.", "BoltzTraP2, band interpolation and Boltzmann transport, 3 runs (20 atoms, 6 bands): from 3 s (90 irreducible k-points) to 3 s (617 irreducible k-points) on 4 vCPUs (AMD EPYC), summing to 9 s.", "Together these used 89 vCPU-minutes."]}}